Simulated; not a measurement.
{"property": "core-level binding energies and their shifts (XPS)", "surface": "Si(100)-(2×1), with one OH and one H on each dimer, and every OH on the same side of the row", "species": "RuO4 (ruthenium tetroxide), after a reaction on the surface. It is split into O2Ru (bonded to the surface's Si) and 2 × O (bonded to the surface's Si). Within the adsorbate 2 Ru–O bonds opened. Within the slab 4 Si–Si bonds opened.", "structure_from": "r²SCAN+rVV10 in our DFT code relaxed it, after a search with a learned potential. That search was for the whole adsorbate and met this product on the way, so other products may lie lower, and the barrier to it wasn't calculated. In that functional it lies at -7.89 eV from the clean slab and the free adsorbate.", "series": ["Core levels of the products of the adsorption of compounds of Ru on Si(100)-(2×1), with one OH and one H on each dimer, and every OH on the same side of the row, changing the ligands", "Core levels of the products of the adsorption of RuO4 on the hydroxylated (100) faces of Si and Ge, changing the share of Ge", "Core levels of the products of the adsorption of RuO4 on Si(100), changing how the surface is ended"], "slab": "The slab was cut from the bulk crystal, with 7 atomic layers and an H-capped back. The lowest 2 layers and their H are held. The best arrangements from annealing with the learned potential PET-MAD-S were at most 0.01 eV lower in DFT. Here its cell has 56 Si, 24 H, 8 O and Ru in all, on 1.18 nm², which makes 0.85 of the added species per nm². The clean face is metastable, as a rearranged form of a slab of 84 atoms lies about 0.8 eV lower in r²SCAN+rVV10.", "definition": "A binding energy is the energy that takes one electron out of that atom's core shell, with the other electrons relaxed and the nuclei held, as in the main line of an X-ray photoelectron spectrum (XPS). It counts from the clean face's vacuum level, with the substrate's own lines held where they are on the clean face, as spectra are aligned in practice. A measured spectrum counts from the sample's Fermi level, and so lies several eV lower, so it's the distances between the lines here, the substrate's included, that compare with one. A shift is this line less the other, so that a positive one is a higher binding energy. Its initial-state part is the change in the depth of the shell's Kohn–Sham level without a hole, and its final-state part is the rest, which is negative where the hole is better screened. Satellites, multiplets and vibrations are left out.", "method": "Plane-wave PAW DFT in VASP 6.6.1, in r²SCAN, HSE06 and PBEsol, all on that one structure, with a cutoff of 450 eV, real-space projectors, Gaussian smearing of 0.05 eV, a shifted 2×2 mesh, and the Coulomb kernel cut off across the vacuum. The PAW files are Si_GW, H, O and Ru. Each energy is the difference of two self-consistent total energies, with and without the hole (ΔSCF). The hole is spherical and has no spin, and the rest of the core is frozen. The runs have no spin. The electron leaves the slab. Our own classical correction turns the thin slab, with a hole in every cell, into a thick solid with one hole. It treats the hole as a charge in a layered dielectric (after Komsa and Pasquarello, Phys. Rev. Lett. 110, 095505, 2013), whose permittivity is the slab's own answer to a field in r²SCAN. With a hole the bands' fillings are held, with few or no empty bands, so VASP's warnings of too few bands and of their order are expected. The energy is minimised until a step gains under 3 meV, or for at most 16 steps (twice, if those still gain over 30), in PBEsol from the ground state's orbitals, and then in each other functional from the last one's. That aims at the state which grows out of the ground state, though where the hole pulls an empty level down, electrons can drift into it. HSE06 took one point of that mesh, plus r²SCAN's change from there to the whole mesh. Charges are Bader's, from critic2, and count the hole's own. They're only a rough guide to a shift, since a hole makes its atom's basin swell, and the border between two atoms of one element moves easily. So a species' gain of Bader electrons overstates what the hole draws from the slab, most of all where its atom is bonded to the surface. A bond here is a distance within about 0.4 Å of the sum of two covalent radii.", "scale": "The calculation gives only differences, so each functional is made to match one measured line of each element, which no shift depends on: Ru 3d5/2 at 280 eV from the Fermi level in ruthenium (as given by the X-Ray Data Booklet), with HSE06 made to match r²SCAN on RuCp2 gas instead; O 1s at 539.9 eV in H2O gas (as given by Ozaki et al., 2016); Si 2p3/2 at 107.1 eV in SiH4 gas (our estimate from the 107.3 eV that Ozaki et al., 2016 give for Si 2p, which we take for the doublet's centre). ", "known_errors": "Our lab check was on bare and ended faces of Si, Ge, diamond and SiC, small organic molecules on Si and Ge, and bare III–V faces. r²SCAN missed 31 measured shifts between two lines of one element in one sample by 0.12 eV on average, or 25% of their mean size (HSE06 by 0.12 eV and PBEsol by 0.14 eV), and by 0.6 at most, and had the right sign in 24 of the 25 of 0.2 eV or more. It missed 6 distances between lines of unlike elements by 0.17 eV on average, or 0.06% (HSE06 by 0.16 eV and PBEsol by 0.24 eV), and by 0.3 at most. In a change of those from one species or surface to another it missed by 0.23 eV, or 25% of the changes' mean size. That met our own marks. It had no case like this one, with such a species on this sort of substrate, so these values' errors may be larger. A transition metal's own line in a compound is less sure: r²SCAN missed 6 measured shifts of Ti, Cr, Fe and Co between gases by 0.45 eV on average, or 18% (HSE06 by 0.30 eV). The scale of Ru is set in a metallic crystal, and carries over to other materials less well. On such scales r²SCAN's binding energies of gases were off from measurements by -0.1 to +0.1 eV for Sn, -1.2 to -0.3 eV for Ti, -1.1 to -0.3 eV for Cr, +0.3 to +0.4 eV for Fe and +0.2 to +0.9 eV for Co (at most 0.3%), and no other element was tested. A distance between such a line and another element's has that error too, and shifts between like compounds should be surer. On the molecules by which we chose the PAW files, r²SCAN's shifts differed on average from those of all-electron PySCF, whose whole core relaxes, by 0.34 eV for Ru (5%; 3 molecules; 0.07 eV in the final-state part alone), 0.03 eV for O (2%; 8 molecules; 0.05 eV in the final-state part alone) and 0.18 eV for Si (7%; 6 molecules; 0.11 eV in the final-state part alone). In tests on a few insulators and semiconductors, a line moved by 0.03 eV on average and 0.16 at most with the holes twice as far apart, at the same coverage (21 holes, in PBEsol); by 0.03 eV on average and 0.10 at most with a thicker slab (9 holes, in PBEsol); by 0.01 eV on average and 0.08 at most with a finer k-mesh (15 holes, in PBEsol); by 0.03 eV on average and 0.13 at most with a cutoff of 600 eV and exact projectors (9 holes, in r²SCAN). No shift of a surface species from a free molecule was checked against measurements, and such a one also has the error of the face's vacuum level. The lines are for this coverage, and include the field of the species in the other cells. In three PBEsol tests outside metals, a quarter of the coverage moved a line by 0.14 to 0.37 eV, or 14 to 27% of the species' change to the vacuum level. A line also depends on its structure: bonds 0.02 Å shorter moved one molecule's Hf 4f by 0.22 eV.", "substrate": {"about": "Its own lines are of a hole on one atom near the clean slab's middle, which is only 6 Å under its outermost atoms, moved by their initial-state shifts to the mean of that element's atoms there.", "binding_energy_eV": {"Si 2p3/2": {"r²SCAN": 103.57, "HSE06": 103.68, "PBEsol": 103.71}}, "standard_deviation_of_those_atoms'_levels_in_r²SCAN_eV": {"Si": 0.15}, "electronic_permittivity_in_the_slab's_middle_in_r²SCAN": 11.9, "change_of_the_vacuum_level_from_the_clean_face's_in_r²SCAN_eV": 0.37}, "lines": [{"line": "Ru 3d5/2", "atom": "Ru1", "which_is": "Ru in O3Ru, bonded to 3 O, and to Si of the surface", "atoms_like_it_with_itself": 1, "bond_lengths_ang": {"O": [2.06, 2.08, 2.2], "surface Si": [2.27]}, "height_over_the_clean_face's_outermost_heavy_atom_ang": -2.0, "doubt": "Its energy was slow to settle, probably as electrons drifted into a level that the hole pulls down. So every functional's value may include some or all of that transfer, and a measured line may be split, or lie higher. ", "binding_energy_eV": {"r²SCAN": 283.82, "HSE06": 283.81, "PBEsol": 283.64}, "shifts": [{"from": "free RuO4's Ru bonded to 4 O", "eV": {"r²SCAN": -11.84, "HSE06": -12.4, "PBEsol": -11.2}, "initial-state_part_in_r²SCAN_eV": -8.61, "final-state_part_in_r²SCAN_eV": -3.23}], "in_r²SCAN": {"bader_charge_without_and_with_the_hole_e": [0.26, 0.21], "species'_gain_of_bader_electrons_with_the_hole": 0.82, "correction_for_the_hole's_images_already_included_eV": 2.28}}, {"line": "O 1s", "atom": "O2", "which_is": "O in O3Ru, bonded to Ru, and to 2 Si of the surface", "atoms_like_it_with_itself": 2, "bond_lengths_ang": {"Ru": [2.2], "surface Si": [1.68, 1.71]}, "height_over_the_clean_face's_outermost_heavy_atom_ang": -2.8, "binding_energy_eV": {"r²SCAN": 535.99, "HSE06": 535.96, "PBEsol": 536.06}, "shifts": [{"from": "free RuO4's O bonded to Ru", "eV": {"r²SCAN": -3.33, "HSE06": -3.42, "PBEsol": -3.35}, "initial-state_part_in_r²SCAN_eV": -1.79, "final-state_part_in_r²SCAN_eV": -1.54}], "in_r²SCAN": {"bader_charge_without_and_with_the_hole_e": [-1.6, -0.98], "species'_gain_of_bader_electrons_with_the_hole": 0.39, "correction_for_the_hole's_images_already_included_eV": 2.27}}, {"line": "O 1s", "atom": "O3", "which_is": "O, bonded to 2 Si of the surface", "atoms_like_it_with_itself": 1, "bond_lengths_ang": {"surface Si": [1.66, 1.67]}, "height_over_the_clean_face's_outermost_heavy_atom_ang": -1.5, "binding_energy_eV": {"r²SCAN": 535.62, "HSE06": 535.56, "PBEsol": 535.63}, "shifts": [{"from": "free RuO4's O bonded to Ru", "eV": {"r²SCAN": -3.7, "HSE06": -3.82, "PBEsol": -3.78}, "initial-state_part_in_r²SCAN_eV": -2.4, "final-state_part_in_r²SCAN_eV": -1.3}], "in_r²SCAN": {"bader_charge_without_and_with_the_hole_e": [-1.64, -0.98], "species'_gain_of_bader_electrons_with_the_hole": 0.38, "correction_for_the_hole's_images_already_included_eV": 2.35}}, {"line": "O 1s", "atom": "O4", "which_is": "O in O3Ru, bonded to Ru, and to Si of the surface", "atoms_like_it_with_itself": 1, "bond_lengths_ang": {"Ru": [2.08], "surface Si": [1.63]}, "hydrogen_bonds": ["accepted from O, 1.80 Å from the H"], "height_over_the_clean_face's_outermost_heavy_atom_ang": -0.3, "doubt": "Its energy was slow to settle, probably as electrons drifted into a level that the hole pulls down. So every functional's value may include some or all of that transfer, and a measured line may be split, or lie higher. ", "binding_energy_eV": {"r²SCAN": 534.41, "HSE06": 534.27, "PBEsol": 534.63}, "shifts": [{"from": "free RuO4's O bonded to Ru", "eV": {"r²SCAN": -4.91, "HSE06": -5.11, "PBEsol": -4.79}, "initial-state_part_in_r²SCAN_eV": -3.19, "final-state_part_in_r²SCAN_eV": -1.72}], "in_r²SCAN": {"bader_charge_without_and_with_the_hole_e": [-1.35, -0.84], "species'_gain_of_bader_electrons_with_the_hole": 0.54, "correction_for_the_hole's_images_already_included_eV": 2.46}}, {"line": "Si 2p3/2", "atom": "Si5", "which_is": "surface Si bonded to O and Si, and to 2 O of the species", "atoms_like_it_with_itself": 1, "bond_lengths_ang": {"O": [1.63], "Si": [2.41], "species O": [1.63, 1.68]}, "height_over_the_clean_face's_outermost_heavy_atom_ang": -0.4, "binding_energy_eV": {"r²SCAN": 105.77, "HSE06": 105.77, "PBEsol": 105.7}, "shifts": [{"from": "the substrate's own line", "eV": {"r²SCAN": 2.2, "HSE06": 2.08, "PBEsol": 1.99}, "initial-state_part_in_r²SCAN_eV": 1.02, "final-state_part_in_r²SCAN_eV": 1.18}], "in_r²SCAN": {"bader_charge_without_and_with_the_hole_e": [2.39, 2.11], "correction_for_the_hole's_images_already_included_eV": 2.48}}, {"line": "Si 2p3/2", "atom": "Si6", "which_is": "surface Si bonded to 3 Si, and to O of the species", "atoms_like_it_with_itself": 4, "bond_lengths_ang": {"Si": [2.27, 2.33, 2.36], "species O": [1.71]}, "height_over_the_clean_face's_outermost_heavy_atom_ang": -4.2, "binding_energy_eV": {"r²SCAN": 104.23, "HSE06": 104.35, "PBEsol": 104.29}, "shifts": [{"from": "the substrate's own line", "eV": {"r²SCAN": 0.66, "HSE06": 0.66, "PBEsol": 0.58}, "initial-state_part_in_r²SCAN_eV": 0.43, "final-state_part_in_r²SCAN_eV": 0.23}], "in_r²SCAN": {"bader_charge_without_and_with_the_hole_e": [0.66, -0.47], "range_of_the_like_atoms'_initial-state_shifts_from_this_one_eV": [-0.1, 0.11], "correction_for_the_hole's_images_already_included_eV": 2.24}}, {"line": "Si 2p3/2", "atom": "Si7", "which_is": "surface Si bonded to 3 Si, and to Ru of the species", "atoms_like_it_with_itself": 1, "bond_lengths_ang": {"Si": [2.27, 2.28, 2.35], "species Ru": [2.27]}, "height_over_the_clean_face's_outermost_heavy_atom_ang": -3.0, "binding_energy_eV": {"r²SCAN": 102.8, "HSE06": 102.87, "PBEsol": 103.04}, "shifts": [{"from": "the substrate's own line", "eV": {"r²SCAN": -0.77, "HSE06": -0.81, "PBEsol": -0.67}, "initial-state_part_in_r²SCAN_eV": -0.83, "final-state_part_in_r²SCAN_eV": 0.06}], "in_r²SCAN": {"bader_charge_without_and_with_the_hole_e": [0.51, -1.22], "correction_for_the_hole's_images_already_included_eV": 2.27}}, {"line": "Si 2p3/2", "atom": "Si8", "which_is": "surface Si bonded to H and 2 Si, and to O of the species", "atoms_like_it_with_itself": 1, "bond_lengths_ang": {"H": [1.49], "Si": [2.33, 2.39], "species O": [1.66]}, "height_over_the_clean_face's_outermost_heavy_atom_ang": -1.0, "binding_energy_eV": {"r²SCAN": 104.65, "HSE06": 104.72, "PBEsol": 104.65}, "shifts": [{"from": "the substrate's own line", "eV": {"r²SCAN": 1.08, "HSE06": 1.04, "PBEsol": 0.94}, "initial-state_part_in_r²SCAN_eV": 0.38, "final-state_part_in_r²SCAN_eV": 0.7}], "in_r²SCAN": {"bader_charge_without_and_with_the_hole_e": [1.52, 0.43], "correction_for_the_hole's_images_already_included_eV": 2.41}}], "agreement_of_the_functionals": {"shifts_whose_sign_they_agree_on": 8, "shifts_whose_sign_they_disagree_on": 0, "their_mean_span": "0.29 eV, or 8% of the shifts' mean size"}, "clean_face's_top_atoms'_binding_energies_in_r²SCAN_eV": ["O bonded to H and Si, 0.0 Å deep: 536.60", "Si bonded to O and 3 Si, 1.5 Å deep: 104.55", "Si bonded to H and 3 Si, 1.5 Å deep: 103.77", "Si bonded to 4 Si, 2.8 Å deep: 103.48"], "structure": {"about": "In Å, with z along the outward normal. The atoms with lines are numbered, and the rest of the species and the slab's nearest atoms follow.", "cell_ang": [[10.872, 0.0, 0.0], [0.0, 10.872, 0.0], [0.0, 0.0, 22.0]], "atoms": ["Ru1 0.00 0.00 0.00", "O2 -2.07 0.05 -0.74", "O3 -0.98 2.79 0.51", "O4 0.32 -1.09 1.75", "Si5 1.93 -1.18 1.58", "Si6 -1.53 -0.74 -2.16", "Si7 -0.13 -2.06 -0.96", "Si8 -2.57 2.75 1.00", "O 1.99 0.13 0.53", "H -2.58 2.43 2.45", "O 2.79 -0.84 2.92", "Si -0.22 3.68 -0.67", "Si -3.37 1.04 -0.36", "Si 2.63 0.92 -0.81", "H -0.94 -2.31 2.15", "H 2.62 0.00 3.35", "Si 1.22 -3.32 -2.28", "Si -3.11 -1.87 -3.43", "Si -1.06 -3.68 0.47", "Si -0.28 0.83 -3.41", "Si -3.97 4.64 0.57", "Si 3.36 -2.90 0.66", "O -1.51 -3.09 1.95", "Si 4.29 1.91 0.50", "Si 1.06 2.20 -1.99", "Si 0.64 5.49 0.51", "O 3.66 2.40 1.95", "H 4.01 -3.54 1.84", "Si 3.78 -0.55 -2.19", "H 1.05 5.07 1.89", "Si -5.13 0.00 0.68", "O -4.78 5.14 1.94", "Si -4.33 2.17 -2.18"]}, "run_times": ["the ground state of a slab in VASP, in PBEsol and then r²SCAN, with its answer to a field (89 atoms): 517 s on 16 vCPUs (AMD EPYC).", "the ground state of a slab in VASP, in PBEsol and then r²SCAN and then HSE06 (89 atoms): 437 s on 16 vCPUs (AMD EPYC).", "a core hole of a slab in VASP, in PBEsol and then r²SCAN, 8 runs (89 atoms): 234 to 590 s each on 16 vCPUs (AMD EPYC, Intel Xeon).", "a core hole of a slab in VASP, in PBEsol and then r²SCAN and then HSE06, 8 runs (89 atoms): 324 to 467 s each on 16 vCPUs (AMD EPYC, Intel Xeon)."]}